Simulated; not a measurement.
{"formula": "Cu3VO6", "space_group": "Cmc2_1", "property": "effective masses", "method": {"name": "r²SCAN without spin–orbit coupling or phonons, as the bare bands' conductivity masses, averaged over each edge's carriers at 300 K", "program": "The DFT code and BoltzTraP2 26.3.1", "known_error": "We have no test on magnets or on bands as narrow as its electrons' and holes', whose masses depend strongly on the functional, and whose real carriers often hop as small polarons."}, "notes": ["A carrier's mass is the harmonic mean over directions.", "The distance to the next band is the least at one k-point, among the states within 0.1 eV of the edge.", "The moments are held in their order, which a real crystal may have lost at 300 K. Another order, even of nearly the same energy, can halve or double a heavy mass.", "Values are capped at 50 mₑ. A heavier mass is only rough, and the interpolation's noise can make it far too light.", "The remaining notes are on the crystal's structure and ground state.", "r²SCAN can choose the wrong magnetic order, or give one to a crystal that really has none."], "caution": "Some of these results are doubtful; see the notes after them.", "structure": {"cell": {"a": 7.934, "b": 11.853, "c": 5.303}, "sites": [["Cu", "4a", 0, 0.0074, 0], ["Cu", "8b", 0.181, 0.3916, 0.13], ["V", "4a", 0, 0.3018, 0.5988], ["O", "4a", 0, 0.3374, 0.9235], ["O", "4a", 0, 0.4192, 0.3877], ["O", "8b", 0.1581, 0.0036, 0.7493], ["O", "8b", 0.1693, 0.2247, 0.5321]], "relaxed_in": "r²SCAN", "starting_structure": "a calculated one from the Alexandria database"}, "values": {"electron_mass_mₑ": 3.5, "electron_masses_by_direction_mₑ": {"along c": 1.4, "along a": 7.2, "along b": "over 50"}, "electron_density_of_states_mass_mₑ": 8.5, "effective_density_of_conduction_states_at_300_K_per_cm3": 6.2e+20, "distance_to_the_next_conduction_band_of_its_spin_eV": 0.0, "hole_mass_mₑ": 4.4, "hole_masses_by_direction_mₑ": {"along a": 2.9, "along c": 3.0, "along b": "over 50"}, "hole_density_of_states_mass_mₑ": 4.2, "effective_density_of_valence_states_at_300_K_per_cm3": 2.2e+20, "distance_to_the_next_valence_band_of_its_spin_eV": 0.16}, "ground_state": {"method": "r²SCAN", "program": "dft", "energy_above_hull_meV_per_atom": 64, "magnetic_order": "antiferromagnetic"}, "notes_on_the_results": {"notes": ["Electrons: 1.38 mₑ along c, 7.15 along a and over 540 along b, with a harmonic mean of 3.45. Their density-of-states mass, with all bands and valleys, is 8.47 mₑ. At the edge's own wavevector, the next band of its spin lies 0.17 eV higher. Among the states within 0.1 eV of the edge, that vertical distance falls to zero.", "Holes: 2.90 mₑ along a, 2.98 along c and 200 along b, with a harmonic mean of 4.38. Their density-of-states mass, with all bands and valleys, is 4.22 mₑ. At the edge's own wavevector, the next band of its spin lies 0.30 eV lower. Among the states within 0.1 eV of the edge, that vertical distance falls to about 0.16 eV.", "The gap of these bands, 0.74 eV, is well under HSE06's, 2.20, but HSE06 can overstate the gaps of such compounds, so either may be the nearer.", "The magnetic cell is twice as large as the crystal's primitive cell. That folds the bands, so the next band can be the same one, brought from another wavevector.", "The remaining notes are on the crystal's structure and ground state.", "Without a U, the gap in r²SCAN of a compound with moments on an open d shell can be several times too narrow."]}, "run_times": {"this_property": ["r²SCAN single point with band energies, 11 runs (40 atoms, 96 k-points, spin-polarised): from 56 s (bands at 1 k-point) to 4.3 min (bands at 190 k-points) on 16 vCPUs (AMD EPYC), summing to 35 min.", "BoltzTraP2, band interpolation and Boltzmann transport (40 atoms, 26 bands, 676 irreducible k-points): 23 s on 4 vCPUs (AMD EPYC).", "Together these used 9.3 vCPU-hours."]}}